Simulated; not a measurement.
{"formula": "CaLaAgTe3", "space_group": "P2_1/m", "property": "point defect", "of": {"defect": "Pm on Ca's site"}, "method": {"name": "HSE06 supercell at one k-point, with the atoms held where r²SCAN+rVV10 left them after a search in PBEsol, and corrected for its size, with the 4f electrons of Pm held in the core, as many as Pm³⁺ has", "program": "VASP 6.6.1, with our DFT code for the band gap and the permittivities, and pydefect 0.10.1 for the correction", "known_error": "This sort of defect wasn't checked systematically, but donors' levels deeper than 0.1 eV were 0.3 eV from measured ones on average, and anion vacancies' 0.5 eV; any level at which the 4f shell of Pm gains or loses an electron is missing, and so is any charge that needs one."}, "notes": ["Charges from +1 to −1 were calculated, in a supercell of 48 atoms whose images lie 11.7 Å apart. There, at one mean-value k-point, away from Γ, VASP relaxed ten defect structures with PBEsol, and then, with r²SCAN+rVV10, the best at each charge that the defect held. A relaxation stops, often at its first step in the second functional, once it is predicted to gain under 4 meV more in the first or 8 meV in the second, and that gain is counted. One that runs out of steps may have up to 50 meV left. The size correction (after Kumagai and Oba) uses a static permittivity of 12.6 to 17.5 by axis.", "Only the nearest neighbours are listed, so longer bonds may be left out.", "A shallow level's depth isn't the hybrid's own, since the model takes its mass and permittivity from the study in r²SCAN.", "The remaining notes are on the crystal's structure and ground state.", "r²SCAN+rVV10 puts Cu's and Ag's filled d levels too high, so such a compound's gap is typically 0.6 to 1.1 eV too narrow, and can close.", "With spin–orbit coupling a gap in r²SCAN+rVV10 is usually too narrow, so it needn't be nearer the real one than the gap without."], "caution": "Some of these results are doubtful; see the notes after them.", "structure": {"cell": {"a": 8.944, "b": 4.37, "c": 9.805, "beta": 102.97}, "sites": [["Ag", "2e", 0.0803, 0.25, 0.0794], ["Ca", "2e", 0.6685, 0.25, 0.6651], ["La", "2e", 0.1865, 0.25, 0.7419], ["Te", "2e", 0.0867, 0.25, 0.3697], ["Te", "2e", 0.5815, 0.25, 0.3374], ["Te", "2e", 0.7459, 0.25, 0.9963]], "relaxed_in": "r²SCAN+rVV10", "starting_structure": "a calculated one from the Alexandria database"}, "values": {"host_band_gap_eV": 1.25, "stable_charges": [1, 0], "transition_levels": [{"charges": "+1/0", "above_valence_band_eV": 1.23, "below_conduction_band_eV": 0.03, "kind": "shallow donor"}]}, "ground_state": {"method": "r²SCAN+rVV10", "program": "our DFT code", "energy_above_hull_meV_per_atom": 21, "magnetic_order": "none"}, "notes_on_the_results": {"notes": ["VASP then ran HSE06 on two of the defect's structures and on the perfect cell, with the atoms held. Those are the states that were stable in r²SCAN or might become so, and the hybrid hasn't tested any other charge. The valence-band top is the perfect cell's highest level, moved by r²SCAN's step from its k-point to the true top, and the gap of 1.3 eV is HSE06's by our DFT code. These values leave out spin–orbit coupling, which narrows the ground state's gap by 0.20 eV.", "As the Fermi level rises through the gap, the defect's charge goes from +1 to 0. (+1/0) is shallow: no deeper state of its electron was found, and a hydrogen-like model with a calculated band mass of 0.41 free-electron masses binds it by roughly 0.025 eV. No negative state was found to be stable in the gap.", "Counting from the valence-band top, the study from r²SCAN+rVV10's energies, in the same gap, has (+1/0) shallow, about 0.025 eV from the conduction-band bottom by a hydrogen-like model.", "At a charge of +1, it has 6 Te at 3.10 to 3.15 Å and 2 Ag at 3.64 Å, where Ca had 6 Te at 3.12 to 3.17 Å and 2 Ag at 3.68 Å.", "In HSE06 some of the charge is in a band at a charge of 0, so that state is left out.", "The 4f electrons of Pm are held in the core, so any band edge, level or trapping that they would bring is left out. Much of the conduction-band bottom lies on La, whose 4f levels r²SCAN+rVV10 misplaces, so the defect's levels are less sure than usual. At a charge of −1 the extra electrons spread widely from each of the search's usual starting structures that settled in PBEsol, whose conduction band lies too low. So four distorted starting structures were relaxed again at a k-point where that band lies 0.46 eV higher. None gave a settled structure with those electrons localised in the gap. A DX centre isn't ruled out.", "These further numbers aren't settled. A state at a charge of 0 isn't counted, since some of the charge is in a band. If it is counted, then by HSE06's own states, at +1 and 0, (+1/0) lies 0.12 eV inside the conduction band. The energy of so spread an electron depends on the cell. At its one k-point, the perfect crystal's lowest empty level lies 0.45 eV above the conduction-band bottom, and the electron gains up to 0.09 eV by exchange with itself."]}, "run_times": {"this_property": ["Our DFT code, r²SCAN single point, 2 runs (12 atoms): 14 s (24 k-points) and 23 s (100 k-points) on 4 vCPUs (AMD EPYC).", "Our DFT code, r²SCAN single point with band energies, 2 runs (12 atoms, 72 k-points): 11 s (bands at 33 k-points) and 19 s (bands at 124 k-points) on 16 vCPUs (AMD EPYC).", "Our DFT code, r²SCAN single point with band energies, 2 runs (12 atoms): 15 s (48 k-points, bands at 4 k-points) and 20 s (72 k-points, bands at 22 k-points) on 4 vCPUs.", "Our DFT code, HSE06 single point with band energies (12 atoms, 48 k-points, bands at 3 k-points): 2.3 min on 32 vCPUs (Intel Xeon).", "Our DFT code, HSE06 single point (12 atoms, 48 k-points): 97 s on 32 vCPUs (Intel Xeon).", "Our DFT code, r²SCAN DFPT Γ-point phonons, permittivity and Born charges with their ground state (12 atoms, 72 k-points, further k-points of its own for the field's response): 1.9 min on 16 vCPUs (AMD EPYC).", "pydefect, finite-size charge corrections, 10 runs: 2 to 3 s each on 4 vCPUs, summing to 21 s.", "Its runs, timed or not, include those on the perfect crystal, and the semilocal search for the defect's structures."]}}